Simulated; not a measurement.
{"formula": "AgZnAl", "space_group": "Imm2", "property": "relaxed structure and formation energy", "method": {"name": "r²SCAN", "program": "dft", "known_error": "On alloys and other crystals with few anions or none in our tests, it missed measured formation enthalpies by 0.05 eV per atom and volumes by 1.5% on average. Its competing phases and elements may have used any of our builds. Put on one zero, their energies agreed within 0.13 meV per atom in nine of ten, but about one magnetic run in fifty ended in another state."}, "notes": ["The hull is built from a list of measured and predicted phases of these elements, in the same method. Most of those were relaxed by a learned potential and then loosely by DFT, which in a few left the potential's cell as it was.", "In our tests the cohesive energies of 22 transition metals missed by 0.4 eV per atom on average, and a compound carries its elements' errors in proportion.", "The states at the Fermi level are averaged over about 0.1 eV.", "The formation energy is relative to fcc Ag, hcp Zn and fcc Al."], "values": {"formation_energy_eV_per_atom": 0.007, "energy_above_hull_meV_per_atom": 46, "cohesive_energy_eV_per_atom": 2.64, "band_gap_eV": 0.0, "states_at_fermi_level_per_eV_per_atom": 0.2, "unenhanced_sommerfeld_coefficient_mJ_per_K2_per_mol_of_atoms": 0.47, "density_g_per_cm3": 7.03, "volume_Å3_per_atom": 15.76, "magnetic_order": "none", "dimensions_of_bonding": 3, "is_polar": true, "nearest_neighbours_Å": {"Ag–Al": 2.7, "Ag–Zn": 2.7}, "neighbours": {"Ag": "5 Zn (1 at 2.70 and 4 at 2.79 Å), 5 Al (1 at 2.70 and 4 at 2.79 Å) and 2 Ag at 3.07 Å [cuboctahedron]", "Zn": "5 Ag (1 at 2.70 and 4 at 2.79 Å), 5 Al (1 at 2.71 and 4 at 2.79 Å) and 2 Zn at 3.07 Å [cuboctahedron]", "Al": "5 Ag (1 at 2.70 and 4 at 2.79 Å), 5 Zn (1 at 2.71 and 4 at 2.79 Å) and 2 Al at 3.07 Å [cuboctahedron]"}, "lowest_mixture_of_other_formulas": [{"formula": "AgZn2", "space_group": "Fd-3m", "share_of_atoms": 0.5, "formation_energy_eV_per_atom": -0.048, "structure_is_by_analogy": true}, {"formula": "AgAl", "space_group": "Pmmn", "share_of_atoms": 0.333, "formation_energy_eV_per_atom": -0.043, "structure_is_from": "Alexandria"}, {"formula": "Al", "share_of_atoms": 0.167}], "energy_above_that_mixture_meV_per_atom": 46}, "structure": {"cell": {"a": 3.074, "b": 3.787, "c": 8.122}, "sites": [["Ag", "2a", 0, 0, 0], ["Zn", "2a", 0, 0, 0.3327], ["Al", "2a", 0, 0, 0.667]], "relaxed_in": "r²SCAN", "before_relaxation": {"source": "a calculated one from the Alexandria database", "space_group": "Imm2", "cell": {"a": 3.118, "b": 3.801, "c": 8.254}, "sites": [["Ag", "2a", 0, 0, 0], ["Zn", "2a", 0, 0, 0.3322], ["Al", "2a", 0, 0, 0.6665]]}}, "notes_on_the_results": {"notes": ["DFT reaches this structure both by itself and after a learned potential has taken the relaxation's first steps. No distortion of lower symmetry was looked for, except any that an order of spins or orbitals brings, so the crystal may be unstable against one.", "Another structure of this formula, one from Alexandria in space group P3m1, lies 8 meV per atom below the crystal. That structure has a formation energy of −0.001 eV per atom and 15.9 Å³ per atom, and is listed with 3 atoms in its primitive cell. On its own mesh of k-points, that structure's gap is zero in r²SCAN.", "No lower state came from starting with parallel spins."]}, "run_times": {"relaxation_and_ground_state": ["The learned potential PET-MAD, first guess at the structure, which DFT may not use (3 atoms): 11 s on 4 vCPUs (AMD EPYC).", "r²SCAN single point, 5 runs (3 atoms): from 5 s (200 k-points, spin-polarised) to 14 s (768 k-points, spin-polarised, light settings) on 4 vCPUs, summing to 44 s.", "r²SCAN relaxation, 3 runs (3 atoms): from 6 s (320 k-points, 5 steps) to 14 s (960 k-points, 10 steps) on 4 vCPUs (AMD EPYC), summing to 30 s.", "r²SCAN relaxation (3 atoms, 4,608 k-points, 6 steps): 21 s on 16 vCPUs (Intel Xeon).", "r²SCAN single point with band energies (3 atoms, 960 k-points, bands at 656 k-points): 19 s on 4 vCPUs (AMD EPYC).", "Together these used 13 vCPU-minutes."]}}